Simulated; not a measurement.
{"formula": "Ba4LuIr3O12", "space_group": "R-3m", "property": "Mössbauer parameters", "of": {"nucleus": "193Ir"}, "method": {"name": "r²SCAN", "program": "dft", "known_error": "These runs use the DFT code's usual PAW data, as the ground state did."}, "notes": ["The hyperfine field rests on the calculated magnetic order, leaves out its orbital and dipolar parts, which can be as large, and isn't given as a value. It has hardly been tested at this nucleus, and may be several times off.", "Spin–orbit coupling is left out, which can move the gradients at and beside Lu and Ir. In our tests it moved some heavy elements' by next to nothing, and Bi's in Bi₂Se₃ by over half.", "The gradients are those of the magnetic state, whose order, uneven filling of the orbitals or slight distortion can give a site a gradient or an asymmetry that the structure's symmetry forbids.", "The gradient at Ir depends on how its open d shell is filled, which spin–orbit coupling, left out here, can change. In our tests on four salts of Fe with nearly degenerate d orbitals, the splittings were mostly 1.6 to 3 times too large.", "The remaining notes are on the crystal's structure and ground state.", "Without a U, r²SCAN can turn an insulating oxide or halide with moments into a metal.", "The magnetic orders were compared without spin–orbit coupling, which is strong on Ir, and can change which is lowest.", "r²SCAN can give a metal moments that are too large, or that the real one lacks, and can choose the wrong order."], "structure": {"cell": {"a": 5.854, "c": 29.118}, "sites": [["Ba", "6c", 0, 0, 0.1283], ["Ba", "6c", 0, 0, 0.2871], ["Lu", "3a", 0, 0, 0], ["Ir", "3b", 0, 0, 0.5], ["Ir", "6c", 0, 0, 0.4134], ["O", "18h", 0.1575, 0.8425, 0.4573], ["O", "18h", 0.1589, 0.8411, 0.6242]], "relaxed_in": "r²SCAN", "starting_structure": "a guess, made by putting other elements into another crystal's structure, and relaxing or resizing it with learned potentials"}, "values": {"sites": {"Ir1": {"isomer_shift_mm_per_s": -0.79, "quadrupole_splitting_mm_per_s": 4.41, "Vzz_1e21_V_per_m2": 28.6, "asymmetry": 0.01, "Vzz_axis": "along c", "contact_hyperfine_field_T": null}, "Ir2": {"isomer_shift_mm_per_s": -0.47, "quadrupole_splitting_mm_per_s": 1.56, "Vzz_1e21_V_per_m2": 10.1, "asymmetry": 0.12, "Vzz_axis": "along c", "contact_hyperfine_field_T": null}}, "mean_isomer_shift_mm_per_s": -0.57}, "ground_state": {"method": "r²SCAN", "program": "dft", "energy_above_hull_meV_per_atom": 0, "magnetic_order": "antiferromagnetic"}, "notes_on_the_results": {"notes": ["The parameters are for atoms at rest. Velocities are for the γ ray of 73 keV. The splitting has the sign of eQVzz, for the ground level's tabulated quadrupole moment Q of +751 mb (Stone, IAEA, INDC(NDS)-0833, 2021). A site's number counts its element's sites in the structure's order.", "At Ir1 the calculation gives a contact hyperfine field of zero.", "At Ir2 the calculation gives a contact hyperfine field of size 28.3 T.", "By Löwdin's projections in the DFT code, Ir1's d orbitals hold 7.09 electrons, and dxy + dx²−y² − (dxz + dyz)/2 − dz² is +0.45, with z along the axis of Vzz; Ir2's d orbitals hold 6.94 electrons, and dxy + dx²−y² − (dxz + dyz)/2 − dz² is +0.14, with z along the axis of Vzz. These counts move charge from anions to cations, so they compare only between sites with like neighbours, and to about 0.03 electron. A positive imbalance makes Vzz more positive, but uneven p orbitals, which aren't counted, often outweigh it.", "The isomer shift is against Ir metal, from the density at the nucleus by a straight line that is fitted to the measured shifts of 7 sites. So few sites make the known error itself unsure, and five of them are complex ions, which we calculated in salts of our own choice.", "The remaining notes are on the crystal's structure and ground state.", "The crystal's relaxation began in space group C2/m with 20 atoms in the primitive cell, and ended within 0.03 Å of the higher symmetry of space group R-3m.", "The ground state's Fermi level lies about 0.4 eV below a gap of about 0.3 eV, with 4 holes between them for every 40 atoms."]}, "run_times": {"this_property": ["r²SCAN single point with electric field gradients (40 atoms, 189 k-points, spin-polarised): 3.4 min on 16 vCPUs (Intel Xeon).", "r²SCAN single point with electric field gradients on a coarser k-mesh as a check (40 atoms, 98 k-points, spin-polarised): 76 s on 16 vCPUs (Intel Xeon).", "r²SCAN single point (40 atoms, 200 k-points, spin-polarised): 5.0 min on 16 vCPUs (Intel Xeon).", "Together these used 2.6 vCPU-hours."]}}